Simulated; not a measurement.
{"property": "formation energy and charge levels of a defect in a 2D semiconductor or insulator", "host": "monolayer WS₂ (2H) under 2% biaxial tension", "formula": "WS2", "defect": "S on a site of W", "symbol": "S_W", "series": ["Atoms on a site of W, in monolayer WS₂ under 2% biaxial tension, with what is put in changing", "S_W in monolayer WS₂, with the biaxial strain changing"], "method": "Plane-wave PAW DFT in our DFT code, on a free-standing monolayer that repeats only in its plane, with no symmetry and no vibrations. r²SCAN+rVV10 made 68 rough relaxations in a cell of 48 sites at one k-point, from different sites, remade bonds, random moves and net spins, and from the lowest neutral shapes among 120 relaxations in the learned potential PET-MAD and in another. r²SCAN+rVV10 relaxed the lowest few at each charge in the main cell of 108 sites at Γ, and HSE06, which has no dispersion here, relaxed the lowest few of those, and each charge's shape at the next. r²SCAN+rVV10 also tried HSE06's lowest. rev-vdW-DF2 relaxed only r²SCAN+rVV10's lowest, or failing that HSE06's. Each of these three functionals has its own lattice, which is strained and held. Forces were brought under 0.025 eV/Å. The charges from −2 to +2 were tried. The screened hybrid is a single point on HSE06's structure. It is r²SCAN with a share of exact exchange that follows the sheet's calculated screening, from 6% at short range to 100% at long range. Spin–orbit coupling is only in the values that name it, which are single points with any moment along the normal. Each listed charge's lowest state in the main cell was tested by our DFT code's search for lower electronic states. A charged cell is corrected to a lone defect by our own form of the dielectric-slab correction (after Komsa and others, Phys. Rev. X 4, 031044), with r²SCAN+rVV10's static polarisabilities and the far atoms' potentials.", "lab_check_and_known_error": "This kind missed its lab check for levels, sites and ionisation energies, and passed it for the type of doping. The levels were measured by tunnelling in Mo and W dichalcogenides on substrates, while these sheets are free, and are themselves uncertain by 0.1 to 0.35 eV. With spin–orbit shifts added, HSE06's one-electron levels missed 21 measured depths by 0.30 eV on average (14% of the gap, against a mark of 10%), mostly by being shallower, and ordered 87% of clearly different pairs rightly. Its charge transition levels missed 12 by 0.29 eV (15%), the screened hybrid's by 0.27 (14%), and both ordered only 55% rightly. HSE06 had the measured type of doping in 24 of 26 cases, and the site, shape or spin in 10 of 14, some of them measured on thicker crystals, and two hosts' ionisation energies missed by 3% on average. Before doubtful measurements were set aside those were 25 of 29, 10 of 15 and, for three hosts, 6%. No formation energy was checked against a measurement. In r²SCAN+rVV10, and mostly in Mo and W dichalcogenides, a cell about twice as large moved formation energies and levels by 0.02 eV on average (under 1% of the mean energy or gap), though a shallow carrier's can move by 0.2. In that functional VASP repeated 49 formation energies to 0.02 eV on average (0.7% of their mean size), and 99 levels to under 0.01 eV (0.3% of the gap). In 59 cases from across this kind, a search with three times the starts found an HSE06 state that was over 0.1 eV lower (4% of a typical gap) at 10 of 195 charges, by up to 0.85 eV, though at none in a Mo or W dichalcogenide.", "definitions": "A defect counts as named while its guests stay near their sites and no other atom leaves its own by most of a bond. Other defects of the same atoms, such as swaps, weren't searched in full. Charge transition levels are thermodynamic, between the lowest shapes and spins found at each charge, and include the weakly screened energy of charging a sheet in vacuum. Of the band gaps, only the screened hybrid's and G₀W₀'s have that energy too, so a level just beyond another method's edge (a negative depth) can be inside a free sheet's gap. The screened hybrid's depths can be a few tenths of an eV too large, as its gap is mostly wider than G₀W₀'s and lacks spin–orbit coupling. A substrate or a dielectric would narrow the gap, and make donors and acceptors shallower. A carrier spreads over the cell if its mean weight on the outer half of the atoms is over 60% of that on all. A charge that is only such a carrier isn't counted, and a method that doesn't hold a charge has no value for its levels. A defect that is positive at mid-gap acts as a donor, and one that is negative as an acceptor, while a neutral one may still be a deep trap. There two charges are given where a level lies within 0.1 eV, and a neutral defect's spread carrier counts as given up. The screening length is 2π times the in-plane polarisability. One-electron levels are Kohn–Sham eigenvalues above that method's valence band, aligned by the far atoms with no charge correction. They're among the ten bands on either side of the last filled one, less those that spread over the cell. Without spin or spin–orbit coupling each holds two electrons. HSE06's solid reservoirs have r²SCAN+rVV10's cells, which are scaled to its own minimum unless they hold layers, chains or molecules. In a limit that is rich in one of the host's elements, the monolayer sets the other's, and no further compound is considered. A method in which the monolayer is unstable against its elements has no such limits. Heights count from the bent sheet, and nearest atoms are in Å from the defect's middle, with z along the normal. Moments are Hirshfeld's. A small v is a vacancy.", "notes": ["In r²SCAN+rVV10 the level to the charge +2 lies well inside the valence band, and isn't listed.", "In HSE06 the level to the charge -2 lies well inside the conduction band, and isn't listed.", "In HSE06 the charge +1 is stable over less than 0.15 eV, which is within the method's error."], "host_values": {"lattice_constants_Å": {"HSE06": [3.222], "r²SCAN+rVV10": [3.233], "rev-vdW-DF2": [3.237]}, "bonds_in_HSE06_Å": {"W–S": [2.41]}, "band_gap_eV": {"HSE06": 1.87, "screened hybrid": 2.42, "r²SCAN+rVV10": 1.47, "rev-vdW-DF2": 1.45, "r²SCAN+rVV10 with spin–orbit coupling": 1.43}, "valence_band_from_the_vacuum_eV": {"HSE06": -6.02, "screened hybrid": -6.32, "r²SCAN+rVV10": -5.82, "rev-vdW-DF2": -5.87, "r²SCAN+rVV10 with spin–orbit coupling": -5.79}, "static_screening_length_in_r²SCAN+rVV10_Å": 39.2, "formation_energy_eV_per_formula_unit": {"HSE06": -2.7, "r²SCAN+rVV10": -2.51, "rev-vdW-DF2": -2.45}}, "formation_energy_when_neutral_eV": {"from α-S and bcc W": {"HSE06": 6.35, "r²SCAN+rVV10": 5.75, "rev-vdW-DF2": 5.38}, "W-rich": {"HSE06": 7.7, "r²SCAN+rVV10": 7.0, "rev-vdW-DF2": 6.61}, "S-rich": {"HSE06": 3.65, "r²SCAN+rVV10": 3.24, "rev-vdW-DF2": 2.93}}, "charge_with_the_Fermi_level_at_mid_gap": {"HSE06": "0", "screened hybrid": "0", "r²SCAN+rVV10": "0", "rev-vdW-DF2": "0"}, "charges_stable_within_the_gap": {"HSE06": [1, 0, -1], "screened hybrid": [1, 0, -1]}, "charge_transition_levels": [{"transition": "(+1/0)", "from_the_vacuum_eV": {"HSE06": -5.98, "screened hybrid": -6.0, "r²SCAN+rVV10": -6.0, "rev-vdW-DF2": -6.08, "r²SCAN+rVV10 with spin–orbit coupling": -5.96}, "above_the_valence_band_eV": {"HSE06": 0.04, "screened hybrid": 0.32, "r²SCAN+rVV10": -0.19, "rev-vdW-DF2": -0.22, "r²SCAN+rVV10 with spin–orbit coupling": -0.17}, "below_the_conduction_band_eV": {"HSE06": 1.83, "screened hybrid": 2.1, "r²SCAN+rVV10": 1.66, "rev-vdW-DF2": 1.67, "r²SCAN+rVV10 with spin–orbit coupling": 1.59}}, {"transition": "(0/-1)", "from_the_vacuum_eV": {"HSE06": -4.51, "screened hybrid": -4.53, "r²SCAN+rVV10": -4.51, "rev-vdW-DF2": -4.54, "r²SCAN+rVV10 with spin–orbit coupling": -4.5}, "above_the_valence_band_eV": {"HSE06": 1.52, "screened hybrid": 1.79, "r²SCAN+rVV10": 1.31, "rev-vdW-DF2": 1.32, "r²SCAN+rVV10 with spin–orbit coupling": 1.29}, "below_the_conduction_band_eV": {"HSE06": 0.36, "screened hybrid": 0.63, "r²SCAN+rVV10": 0.16, "rev-vdW-DF2": 0.13, "r²SCAN+rVV10 with spin–orbit coupling": 0.14}}], "agreement_of_the_methods": "HSE06, r²SCAN+rVV10 and rev-vdW-DF2 agree on the sign of the formation energy from the elements, and span 0.97 eV, or 15% of the largest. HSE06, screened hybrid, r²SCAN+rVV10 and rev-vdW-DF2 agree on its charge at mid-gap. From the vacuum, the 4 functionals' (+1/0) levels span 0.10 eV, or 5% of HSE06's gap. From the vacuum, the 4 functionals' (0/-1) levels span 0.03 eV, or 2% of HSE06's gap.", "states": [{"charge": 1, "method": "HSE06", "net_spin_μB": 1, "structure": "One S lies 0.82 Å sideways from a site of W, with 4 S at 2.30 (×2) and 2.32 (×2) Å and 2 W at 2.63 Å. From it, that site's other neighbours are 2 S at 3.26 Å.", "largest_moments_μB": ["W 0.20", "W 0.20", "W 0.19", "W 0.19"], "Bader_charges_e": ["S +0.08"], "one_electron_levels_in_the_gap_eV": {"HSE06": ["1.02: up, empty, 52% on S, 48% on W", "1.59: up, empty, 73% on W, 27% on S", "0.59: down, empty, 66% on W, 34% on S", "1.40: down, empty, 54% on W, 46% on S"], "r²SCAN+rVV10 with spin–orbit coupling": ["0.23: empty", "0.70: empty", "0.91: empty", "1.20: empty"]}, "charge_correction_eV": 0.75, "nearest_atoms": ["S 0.00 0.00 0.00", "S 1.00 -1.41 1.53", "S 1.00 -1.41 -1.53", "S -0.73 1.58 1.53", "S -0.73 1.58 -1.53", "S -2.49 -1.43 1.54", "S -2.49 -1.43 -1.54", "W 2.60 -0.41 0.00", "W 0.94 2.47 0.00", "W -4.01 -0.50 0.00", "W -2.44 -3.22 0.00", "W -2.32 2.49 0.00", "W 0.98 -3.25 0.00", "S 2.55 1.48 1.54", "S 2.55 1.48 -1.55"]}, {"charge": 0, "method": "HSE06", "net_spin_μB": 0, "structure": "One S lies 0.86 Å sideways from a site of W, with 4 S at 2.31 Å and 2 W at 2.61 Å. From it, that site's other neighbours are 2 S at 3.25 Å.", "Bader_charges_e": ["S +0.06"], "one_electron_levels_in_the_gap_eV": {"HSE06": ["0.21: filled, 67% on W, 33% on S", "1.33: empty, 51% on W, 49% on S"], "r²SCAN+rVV10 with spin–orbit coupling": ["0.15 (×2): filled", "0.94 (×2): empty", "1.31 (×2): empty"]}, "nearest_atoms": ["S 0.00 0.00 0.00", "S 0.96 -1.45 1.52", "S 0.96 -1.45 -1.52", "S -0.78 1.57 1.53", "S -0.78 1.57 -1.52", "S -2.49 -1.43 1.52", "S -2.49 -1.43 -1.52", "W 2.57 -0.47 0.00", "W 0.88 2.46 0.00", "S 2.50 1.45 1.53", "S 2.50 1.45 -1.54", "W -4.02 -0.50 0.00", "W -2.44 -3.23 0.00", "W -2.38 2.45 0.00", "W 0.92 -3.28 0.00"]}, {"charge": -1, "method": "HSE06", "net_spin_μB": 1, "structure": "One S lies 0.84 Å sideways from a site of W, with 4 S at 2.31 Å and 2 W at 2.62 Å. From it, that site's other neighbours are 2 S at 3.23 Å.", "largest_moments_μB": ["W 0.33", "W 0.33", "S 0.08", "S 0.08"], "Bader_charges_e": ["S +0.09"], "one_electron_levels_in_the_gap_eV": {"HSE06": ["0.19: up, filled, 68% on W, 32% on S", "0.96: up, filled, 51% on S, 49% on W", "0.12: down, filled, 94% on S, 6% on W", "0.52: down, filled, 67% on W, 33% on S", "1.72: down, empty, 54% on W, 46% on S"], "r²SCAN+rVV10 with spin–orbit coupling": ["0.02: filled", "0.16: filled", "0.21: filled", "0.41: filled", "0.91: filled", "1.29: empty"]}, "charge_correction_eV": 0.75, "nearest_atoms": ["S 0.00 0.00 0.00", "S 0.97 -1.42 1.54", "S 0.98 -1.42 -1.54", "S -0.74 1.56 1.54", "S -0.74 1.56 -1.54", "S -2.46 -1.42 1.54", "S -2.46 -1.42 -1.53", "W 2.57 -0.46 0.00", "W 0.89 2.46 0.00", "W -4.00 -0.47 0.00", "W -2.41 -3.23 0.00", "S 2.51 1.45 1.53", "S 2.51 1.45 -1.54", "W -2.36 2.45 0.00", "W 0.94 -3.27 0.00"]}], "run_times": ["r²SCAN+rVV10 single point in our DFT code (48 atoms): 14 s on 4 vCPUs (AMD EPYC).", "r²SCAN+rVV10 rough relaxations of the search, up to eight in turn, in our DFT code, 15 runs (48 atoms): 40 to 937 s each on 4 vCPUs (AMD EPYC, Intel Xeon).", "relaxations with a learned potential, and not DFT (48 atoms): 9 s on one shared H100.", "relaxations with the learned potential PET-MAD, and not DFT (48 atoms): 76 s on 16 vCPUs (Intel Xeon).", "r²SCAN+rVV10 single point in our DFT code, 6 runs (108 atoms): 24 to 175 s each on 16 vCPUs (AMD EPYC, Intel Xeon, Intel Xeon 6975P-C).", "r²SCAN+rVV10 relaxation in our DFT code, 8 runs (108 atoms): 62 to 204 s each on 16 vCPUs (AMD EPYC, Intel Xeon, Intel Xeon 6975P-C, Intel Xeon Platinum 8488C).", "HSE06 single point in our DFT code (108 atoms): 12 s on one H200.", "HSE06 relaxation in our DFT code, 4 runs (108 atoms): 101 to 243 s each on 16 vCPUs (AMD EPYC).", "HSE06 search for a lower electronic state in our DFT code, 4 runs (108 atoms): 836 to 1,854 s each on 16 vCPUs (AMD EPYC, AMD EPYC 9755, Intel Xeon 6975P-C).", "r²SCAN+rVV10 search for a lower electronic state in our DFT code, 4 runs (108 atoms): 139 to 763 s each on 16 vCPUs (AMD EPYC, Intel Xeon).", "screened hybrid single point in our DFT code (108 atoms): 218 s on 32 vCPUs (AMD EPYC).", "screened hybrid single point with a search for a lower electronic state in our DFT code, 4 runs (108 atoms): 697 to 2,867 s each on 32 vCPUs (AMD EPYC, Intel Xeon).", "rev-vdW-DF2 single point in our DFT code (108 atoms): 20 s on 16 vCPUs (AMD EPYC).", "rev-vdW-DF2 relaxation with a search for a lower electronic state in our DFT code, 4 runs (108 atoms): 114 to 399 s each on 16 vCPUs (AMD EPYC, Intel Xeon).", "r²SCAN+rVV10 spin–orbit single point in our DFT code (108 atoms): 127 s on 32 vCPUs (Intel Xeon).", "r²SCAN+rVV10 spin–orbit single point with a search for a lower electronic state in our DFT code, 4 runs (108 atoms): 160 to 671 s each on 32 vCPUs (AMD EPYC 9755, Intel Xeon)."]}